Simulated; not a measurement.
{"formula": "MgMo2O2(PO4)2", "space_group": "P-1", "property": "magnetic ground state among collinear orders", "method": {"name": "r²SCAN+U (U = 2.7 eV on Mo)", "program": "dft", "known_error": "On oxides and halides with a U in our tests, it told rightly whether a magnet has a net moment or is an antiferromagnet in 158 of 184, missed measured ordered moments by 0.3 μB on average, and gave an order to 10 of 11 that really have none. Its competing phases and elements may have used any of our builds. Put on one zero, their energies agreed within 0.13 meV per atom in nine of ten, but about one magnetic run in fifty ended in another state."}, "notes": ["The moments are spins alone, and a site's is that within a sphere whose radius is about 0.4 of its atom's shortest bond. That holds only a third to three quarters of a 4d or 5d ion's spin.", "A label such as Mo1 counts that element's sites, in the structure's order.", "The gap in r²SCAN+U may be too narrow, but a U on Mo or W can also open a gap in a crystal that is really a metal."], "caution": "Some of these results are doubtful; see the notes after them.", "values": {"magnetic_order": "antiferromagnetic", "kind_of_order_is_decided_in_this_method": true, "net_moment_μB_per_formula_unit": 0.0, "site_moments_μB": {"Mo1": [0.6, -0.6], "Mo2": [1.7, -1.7], "O1": [0.06, -0.06]}, "list_of_orders": [{"order": "the ground state's order (spins opposed in none of the Mo1–Mo2 pairs at 3.63 Å, all of the Mo1–Mo1 pairs at 5.15 Å and all of the Mo1–Mo2 pairs at 5.41 Å)", "energy_meV_per_magnetic_atom": -5.4}, {"order": "spins opposed in none of the Mo1–Mo2 pairs at 3.63 Å, none of the Mo1–Mo1 pairs at 5.15 Å and all of the Mo1–Mo2 pairs at 5.41 Å", "energy_meV_per_magnetic_atom": -4.0}, {"order": "spins opposed in none of the Mo1–Mo2 pairs at 3.63 Å, all of the Mo1–Mo1 pairs at 5.15 Å and none of the Mo1–Mo2 pairs at 5.41 Å", "energy_meV_per_magnetic_atom": -0.1}, {"order": "parallel spins", "energy_meV_per_magnetic_atom": 0}, {"order": "spins opposed in all of the Mo1–Mo2 pairs at 3.63 Å, none of the Mo1–Mo1 pairs at 5.15 Å and none of the Mo1–Mo2 pairs at 5.41 Å", "energy_meV_per_magnetic_atom": 27}]}, "structure": {"cell": {"a": 5.152, "b": 5.559, "c": 7.349, "alpha": 113.13, "beta": 110.57, "gamma": 88.77}, "sites": [["Mg", "1a", 0, 0, 0], ["Mo", "1b", 0, 0, 0.5], ["Mo", "1c", 0, 0.5, 0], ["P", "2i", 0.3665, 0.6088, 0.736], ["O", "2i", 0.052, 0.8734, 0.2431], ["O", "2i", 0.2372, 0.7087, 0.9104], ["O", "2i", 0.3089, 0.3078, 0.6261], ["O", "2i", 0.2585, 0.7485, 0.5882], ["O", "2i", 0.3128, 0.3165, 0.1563]], "relaxed_in": "r²SCAN+U (U = 2.7 eV on Mo)", "starting_structure": "a calculated one from the Materials Project"}, "ground_state": {"method": "r²SCAN+U", "program": "dft", "energy_above_hull_meV_per_atom": 36}, "notes_on_the_results": {"notes": ["By their coarse meshes of k-points, the list's energies can be several meV off.", "The crystal's relaxation moved far from the starting structure.", "Spins are parallel out to 3.63 Å, and opposed in all of the Mo1–Mo1 pairs at 5.15 Å and in all of the Mo2–Mo2 pairs at 5.15 Å. The spins form alternating (1 1 −1) layers, 3.8 Å apart.", "This is the lowest state found from 13 collinear starts. The list's distances and energies, per Mo, are from rougher runs with fewer k-points, on the structure relaxed from parallel spins. With the full k-points, and relaxed only where that promised a gain, this state lies 5.3 meV per Mo below parallel spins. Relaxing this order promised next to no gain, so its structure is the one to which the parallel start relaxed. The list leaves out further states, from +8.7 up.", "The electrons with a U may settle in several states, and this is the lowest that a search found in this cell."]}}